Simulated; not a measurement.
{"formula": "Ca7Ga3N2", "space_group": "Cmmm", "property": "optical response and colour of a metal", "method": {"name": "r²SCAN", "program": "dft", "known_error": "In our tests on 21 metals, its reflectance near 633 nm missed the measured one by 4 percentage points in the median, but by 19 to 28 in copper, TiN and AuAl₂, and in an earlier test by 38 in VN."}, "notes": ["The spectrum is that of independent particles, without local fields or spin–orbit coupling. The free electrons' damping isn't calculated, but taken as 0.1 eV. The transitions between bands are smeared by 0.1 eV, and their lifetimes, which would smooth peaks and dips, are left out.", "A reflectance is a flat surface's at normal incidence, and the colour is that of its mirror reflection in daylight. They and ε are means over polarisations. The film is free-standing and has that mean ε, and the sunlight is AM1.5G. The sphere is far smaller than the wavelength, and a value for a range is a mean over photon energy. The dip is the lowest clear local minimum from 390 to 750 nm, and its place is only rough.", "The lowest plasmon is taken as the first energy at which ε₁ rises through zero with an ε₂ under 2, or under 5 if that zero is sharp. The strongest peak of energy loss can lie far higher. Over 8 eV ε₁ often grazes zero, so the plasmon can be many eV wide, and another zero could have counted. Its energy hasn't been tested against measurement."], "structure": {"cell": {"a": 4.761, "b": 24.088, "c": 4.824}, "sites": [["Ca", "2a", 0, 0, 0], ["Ca", "4i", 0, 0.1993, 0], ["Ca", "4i", 0, 0.3988, 0], ["Ca", "4j", 0, 0.1002, 0.5], ["Ga", "2c", 0.5, 0, 0.5], ["Ga", "4j", 0, 0.2843, 0.5], ["N", "4i", 0, 0.1036, 0]], "relaxed_in": "r²SCAN", "starting_structure": "a calculated one, made by putting other elements into a structure from the Materials Project or the Crystallography Open Database and relaxing it with the learned potential PET-OMat"}, "values": {"unscreened_plasma_energy_of_free_electrons_eV": 3.05, "least_unscreened_plasma_energy_over_polarisations_eV": 2.25, "polarisation_of_plasmon_and_onset": "along c", "lowest_plasmon_eV": 11.24, "interband_onset_eV": null, "reflectance_percent": {"450 nm": 36, "550 nm": 37, "633 nm": 37, "650 nm": 39}, "permittivity_at_633_nm": {"ε1": 3.8, "ε2": 12}, "dip_in_reflectance": {"wavelength_nm": 590, "reflectance_percent": 35}, "interband_ε2": {"0.5 eV": 8.3, "0.75 eV": 7.3, "1 eV": 6.6, "1.25 eV": 5.3, "1.5 eV": 6.5, "2 eV": 11, "3 eV": 12, "5 eV": 4.9}, "colour_CIELAB": {"L*": 67, "a*": -2, "b*": -1, "C*": 2}, "sunlight_absorbed_by_an_opaque_piece_percent": 60, "daylight_through_a_10_nm_film_percent": 40, "width_of_hyperbolic_range_eV": 0.04, "absorption_of_a_small_sphere_in_water_um2_per_um3": {"400 to 700 nm": 16, "700 to 1350 nm": 9.0}, "mean_interband_ε2_from_800_to_2500_nm": 6.4}, "ground_state": {"method": "r²SCAN", "program": "dft", "energy_above_hull_meV_per_atom": 19, "magnetic_order": "none"}, "notes_on_the_results": {"notes": ["The free electrons' plasma energy is 3.05 eV (3.2 along a, 2.3 along b and 3.5 along c). The plasmon is given for light polarised along c, where the crystal conducts best. That polarisation's ε₁ first rises through zero at 1.16 eV, but with an ε₂ of 5.3 that is too damped to count as a plasmon. The lowest zero that is sharp, or has little loss, is the plasmon at 11.24 eV. By axis, the lowest plasmons are: 7.27 eV (a zero at 0.89 eV is too damped) along a, none under 8 eV (a zero at 0.74 eV is too damped) along b and none under 8 eV (a zero at 1.16 eV is too damped) along c.", "Up to 8 eV, the mean ε₂ of the transitions between bands has local peaks of 13 at 1.8 eV and 12 at 3.0 eV. For light polarised along c, the ε₂ of the transitions between bands is already over 1 at 0.3 eV, the lowest energy that is looked at, so no onset is given. A clear window, in which it stays under 1 just above the plasmon, is looked for only where the plasmon lies under 5 eV.", "At 633 nm, by axis, ε is 3.6 + 16i along a, 4.5 + 14i along b and 3.2 + 4.4i along c. Depending on the polarisation, it reflects 47% along a, 44% along b and 22% along c, a contrast of 25 points.", "Between 0.5 and 5 eV, a small sphere of it in water absorbs with its most prominent peak at 1.05 eV, where its cross-section for each volume is 12 μm² per μm³ and ε is −3.3 + 4.4i for the polarisation that absorbs most. By 5 eV that cross-section has risen further, to 95. The sphere's plasmon needs ε₁ near −3.5 and a small ε₂.", "From 3.00 eV to 3.74 eV, ε₁ is negative for one polarisation and positive for another, and that is the widest of several such stretches. But to count as hyperbolic it has to be larger in size than ε₂ in both, and no such range is 0.05 eV wide. Within that stretch it comes nearest at 3.12 eV, where ε is −0.63 + 10i along a, −5.7 + 12i along b and 4.3 + 7.5i along c."]}, "run_times": {"this_property": ["r²SCAN single point with independent-particle optics (12 atoms, 243 k-points, 174 bands, k·p interpolation between the k-points): 2.8 min on 4 vCPUs (AMD EPYC)."]}}